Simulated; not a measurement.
{"formula": "MgO", "space_group": "Fm-3m", "property": "the optical frequencies, with the atoms that move in each", "method": {"name": "lattice dynamics at Γ, starting from the crystal as relaxed in r²SCAN", "program": "our DFT code", "run_in": "r²SCAN", "as_run": ["Our DFT code calculated the vibrations at Γ by perturbation theory in r²SCAN, for the relaxed crystal."], "in_general": "The harmonic frequencies at the zone centre of the primitive cell are calculated in the ground state's own method and magnetic order, for a metal or an insulator. They leave out the longitudinal shift, anharmonicity and the rest of the zone, so they can't show that a crystal is stable. Against 15 or more crystals' measurements, r²SCAN's and HSE06's highest frequency was typically 2 or 3% off, more if soft. Our DFT code gives the force constants, or VASP the forces on displaced atoms, from which our own scripts take them. The scripts impose the crystal's symmetry and the acoustic sum rule, and find the modes."}, "notes": ["Our DFT code calculated the vibrations at Γ by perturbation theory in r²SCAN, for the relaxed crystal."], "structure": {"cell": {"a": 4.204}, "sites": [["Mg", "4a", 0, 0, 0], ["O", "4b", 0.5, 0.5, 0.5]], "relaxed_in": "r²SCAN", "starting_structure": "a measured one from the Crystallography Open Database"}, "values": {"lowest_optical_vibration_at_Γ_in_cm⁻¹": 399, "highest_vibration_at_Γ_without_the_longitudinal_shift_in_cm⁻¹": 399}, "notes_on_the_results": {"notes": ["Optical vibrations at Γ in cm⁻¹: 399 (×3). Its kinetic energy is 60% O and 40% Mg. In a polar crystal these are the transverse frequencies.", "Each element's frequency in cm⁻¹, if one of its atoms moved in every primitive cell, all in step, with the other atoms held, as a root mean square over sites and directions: Mg 251 and O 310. That leaves out the forces between an atom and its own copies, the nearest 3.0 Å away, so an atom that moved alone could be far faster. The root mean square of all the frequencies at Γ, with the three acoustic ones as zero, is 282 cm⁻¹."]}, "run_times": {"this_calculation": ["Our DFT code, r²SCAN DFPT Γ-point phonons with their ground state (2 atoms, 8×8×8 k-mesh): 7 s on 4 vCPUs (Intel Xeon)."]}}